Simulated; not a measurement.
{"formula": "CsSCN", "space_group": "Pnma", "property": "band gap", "method": {"name": "HSE06, without phonons or spin–orbit coupling, but for the values that name the coupling", "program": "dft"}, "notes": ["HSE06's band edges were sought on its k-mesh, at points where the ground state's bands lie at or near their edges, and where its own levels pointed to a narrower gap. So a place that symmetry doesn't fix is usually taken from those bands, and is only rough.", "Coordinates of k are in the reciprocal axes of the conventional cell."], "structure": {"cell": {"a": 7.885, "b": 6.186, "c": 8.346}, "sites": [["Cs", "4c", 0.1768, 0.25, 0.1094], ["C", "4c", 0.1697, 0.25, 0.5605], ["N", "4c", 0.2845, 0.25, 0.4698], ["S", "4c", 0.0153, 0.25, 0.6906]], "relaxed_in": "r²SCAN+rVV10", "starting_structure": "a calculated one from the Materials Project"}, "values": {"band_gap_eV": 5.45, "gap_type": "direct", "valence_top_at": "near k = (0, 0.2, 0.5)", "conduction_bottom_at": "near k = (0, 0.2, 0.5)", "least_direct_gap_eV": 5.45, "band_gap_with_spin_orbit_eV": 5.45}, "ground_state": {"method": "r²SCAN+rVV10", "program": "dft", "energy_above_hull_meV_per_atom": 9, "band_gap_eV": 4.65, "magnetic_order": "none"}, "notes_on_the_results": {"notes": ["The valence bands are as high at a point near k = (0, 0, 0.42), to within 0.01 eV.", "Spin–orbit coupling doesn't change the gap in r²SCAN on this structure, and so is taken not to change HSE06's."], "on_the_method": {"known_error": "In our tests on crystals other than halides to which it gave 4 to 6 eV, HSE06 missed 14 measured band gaps by 0.4 eV on average, nearly always too narrow, and 28 edges of absorption by as much, either way."}}, "run_times": {"this_property": ["HSE06 single point with band energies (16 atoms, 3×3×3 k-mesh, bands at 9 k-points): 23 s on 16 vCPUs (AMD EPYC).", "r²SCAN single point, 2 runs (16 atoms): 10 s (24 k-points) and 18 s (96 k-points) on 4 vCPUs (AMD EPYC).", "r²SCAN single point with band energies (16 atoms, 24 k-points, bands at 36 k-points): 7 s on 16 vCPUs (AMD EPYC).", "r²SCAN single point with band energies, 2 runs (16 atoms, 24 k-points): 9 s (bands at 7 k-points) and 11 s (bands at 12 k-points) on 4 vCPUs (AMD EPYC).", "r²SCAN+SOC single point with band energies (16 atoms, 24 k-points, with a search for the band edges over many further k-points): 15 s on 16 vCPUs (AMD EPYC).", "Together these used 15 vCPU-minutes.", "Of these, the runs added for a study of the band edges with spin–orbit coupling (methods run: r²SCAN, r²SCAN+SOC) used 9.1 vCPU-minutes.", "A calculation may also rest on runs that weren't added for it."]}}